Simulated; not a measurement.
{"formula": "YRh3Si2", "space_group": "P6/mmm", "property": "Bader charges", "method": {"name": "r²SCAN, with Bader's analysis of the density", "program": "our DFT code", "known_error": "In our tests on over 100 crystals, our DFT code's and VASP's mean charges of an element differed by 0.01 e in the median, and by about 0.3 e at most, in perchlorates, where our DFT code's match a calculation with all the electrons."}, "notes": ["A Bader charge is not an oxidation state: in a salt it's usually smaller, and in an alloy it also counts how the atoms share the space.", "Our own script averages the atoms' charges, and gives any maximum of the density on a bond between two like atoms of a non-metal or metalloid to those atoms.", "Electrons between the atoms, as in an electride, count as an atom's unless the density has a maximum there.", "The remaining notes are on the crystal's structure and ground state.", "A real form can lie above another if it is made at high pressure or temperature. DFT can also misrank two forms, as r²SCAN puts rutile above anatase, and hcp Co above bcc."], "caution": "The crystal's structure or ground state is in some doubt; see the notes after the results.", "values": {"mean_charges_e": {"Y": 1.84, "Rh": -1.0, "Si": 0.58}, "mean_basin_volumes_Å3": {"Y": 15.1, "Rh": 18.9, "Si": 11.7}}, "structure": {"cell": {"a": 5.495, "c": 3.638}, "sites": [["Y", "1a", 0, 0, 0], ["Rh", "3g", 0.5, 0, 0.5], ["Si", "2c", "1/3", "2/3", 0]], "relaxed_in": "r²SCAN", "starting_structure": "a calculated one from the Materials Project"}, "ground_state": {"method": "r²SCAN", "program": "our DFT code", "energy_above_hull_meV_per_atom": 48, "magnetic_order": "none"}, "notes_on_the_results": {"notes": ["The remaining notes are on the crystal's structure and ground state.", "The crystal lies 48 meV per atom above another structure of this formula, one from the Materials Project in space group Imma."]}, "run_times": {"this_property": ["Our DFT code, r²SCAN single point with Bader charges (6 atoms, 1,134 k-points): 21 s on 4 vCPUs (AMD EPYC)."]}}